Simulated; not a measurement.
{"formula": "C12H16N2O4", "space_group": "P-1", "property": "relaxed structure and formation energy", "method": {"name": "r²SCAN+rVV10", "program": "dft", "known_error": "On molecular and organic crystals with hydrogen in our tests, none with a Hubbard U, it put 14 formation energies 0.1 eV per atom below their measured enthalpies, and made volumes 5% too small, on average. Its competing phases and elements may have used any of our builds. Put on one zero, their energies agreed within 0.13 meV per atom in nine of ten, but about one magnetic run in fifty ended in another state."}, "notes": ["The hull is built from a list of measured and predicted phases of these elements, in the same method. Most of those were relaxed by a learned potential and then loosely by DFT, which in a few left the potential's cell as it was.", "The formation energy leaves out zero-point energy, which matters with so much hydrogen, and in our tests those of compounds rich in N–H bonds lay 0.06 to 0.19 eV per atom below their measured enthalpies.", "The cohesive energy is relative to free atoms, and not to free molecules.", "An organic compound can lie far above the hull and still keep, since its bonds change only over high barriers.", "The groups are judged by their atoms' distances, and leave out bonds to metals.", "A label such as C1 counts that element's sites, in the structure's order.", "The formation energy is relative to graphite, H₂ molecules, O₂ molecules and N₂ molecules.", "Our list of phases has no other structure of this formula, so none was compared."], "caution": "Some of these results are doubtful; see the notes after them.", "values": {"formation_energy_eV_per_atom": -0.236, "energy_above_hull_meV_per_atom": 249, "cohesive_energy_eV_per_atom": 4.67, "band_gap_eV": 1.89, "gap_is_direct": true, "least_direct_gap_eV": 1.89, "density_g_per_cm3": 1.45, "volume_Å3_per_atom": 8.5, "magnetic_order": "none", "covalent_groups_of_non_metals_per_formula_unit": {"C12H16N2O4": 1}, "dimensions_of_bonding": 0, "is_polar": false, "nearest_neighbours_Å": {"H–N": 1.01, "C–H": 1.08, "C–O": 1.22, "O–N": 1.23, "C–N": 1.33, "C–C": 1.36}, "neighbours": {"C1": "2 H at 1.09 Å (107° apart) and 2 C at 1.52 and 1.53 Å (C–C–C 110°)", "C2": "2 H at 1.09 Å (110° apart), 1 O at 1.45 Å and 1 C at 1.51 Å (O–C–C 111°)", "C3 and C7": "3 H at 1.09 Å and 1 C at 1.51 to 1.52 Å", "C4": "2 H at 1.09 Å (107° apart), 1 N at 1.45 Å and 1 C at 1.53 Å (N–C–C 115°)", "C5, C9 and C11": "1 H at 1.08 Å and 2 C at 1.36 to 1.42 Å (C–C–C 121 to 122°)", "C6 and C10": "1 N at 1.33 to 1.43 Å and 2 C at 1.40 to 1.44 Å", "C8": "2 O at 1.22 and 1.34 Å and 1 C at 1.47 Å", "C12": "3 C (1 at 1.38, 1 at 1.41 and 1 at 1.47 Å)", "H1, H3, H4, H5, H6, H7, H8, H9, H10, H11, H12, H13, H14, H15 and H16": "1 C at 1.08 to 1.09 Å", "H2": "1 N at 1.01 Å, facing 1 O at 1.88 Å (N–H···O 128°)", "O1": "2 C at 1.34 and 1.45 Å (116° apart)", "O2 and O4": "1 N at 1.23 to 1.24 Å", "O3": "1 C at 1.22 Å", "N1": "1 H at 1.01 Å and 2 C at 1.33 and 1.45 Å (C–N–C 125°)", "N2": "2 O at 1.23 and 1.24 Å (122° apart) and 1 C at 1.43 Å"}, "lowest_mixture_of_other_formulas": [{"formula": "NH3·H2O", "space_group": "Pbca", "share_of_atoms": 0.412, "formation_energy_eV_per_atom": -0.675}, {"formula": "C", "share_of_atoms": 0.338}, {"formula": "H2O", "space_group": "R-3", "share_of_atoms": 0.176, "formation_energy_eV_per_atom": -1.067, "structure_is_from": "the Materials Project"}, {"formula": "CH4", "space_group": "I-43m", "share_of_atoms": 0.073, "formation_energy_eV_per_atom": -0.258, "structure_is_from": "the Materials Project"}], "energy_above_that_mixture_meV_per_atom": 249}, "structure": {"cell": {"a": 4.344, "b": 11.939, "c": 12.77, "alpha": 62.64, "beta": 79.52, "gamma": 83.4}, "sites": [["C", "2i", 0.0382, 0.2869, 0.1244], ["C", "2i", 0.0595, 0.5619, 0.6031], ["C", "2i", 0.1421, 0.5414, 0.2991], ["C", "2i", 0.1485, 0.8258, 0.8503], ["C", "2i", 0.189, 1.0002, 0.3399], ["C", "2i", 0.1998, 0.9853, 0.2349], ["C", "2i", 0.1833, 0.6075, 0.8686], ["C", "2i", 0.2838, 0.2602, 0.4779], ["C", "2i", 0.3497, 0.9196, 0.4302], ["C", "2i", 0.3888, 0.88, 0.2307], ["C", "2i", 0.4436, 0.1996, 0.677], ["C", "2i", 0.46, 0.1814, 0.5768], ["H", "2i", 0.0028, 0.6051, 0.23], ["H", "2i", 0.0533, 0.0506, 0.0763], ["H", "2i", 0.0558, 0.0793, 0.3467], ["H", "2i", 0.0546, 0.5291, 0.8784], ["H", "2i", 0.1806, 0.3182, 0.0366], ["H", "2i", 0.1506, 0.6188, 0.6364], ["H", "2i", 0.1987, 0.2587, 0.1896], ["H", "2i", 0.2336, 0.5965, 0.3344], ["H", "2i", 0.2525, 0.524, 0.5597], ["H", "2i", 0.2999, 0.8551, 0.7642], ["H", "2i", 0.3376, 0.5025, 0.2576], ["H", "2i", 0.3006, 0.7993, 0.9179], ["H", "2i", 0.2997, 0.2754, 0.6863], ["H", "2i", 0.3365, 0.6426, 0.7829], ["H", "2i", 0.333, 0.5706, 0.9384], ["H", "2i", 0.3353, 0.933, 0.5091], ["O", "2i", 0.1174, 0.3556, 0.4921], ["O", "2i", 0.2468, 0.913, 0.0536], ["O", "2i", 0.2873, 0.2409, 0.3919], ["O", "2i", 0.3991, 0.2326, 0.8725], ["N", "2i", 0.0417, 0.0665, 0.1481], ["N", "2i", 0.4152, 0.8516, 0.1323]], "relaxed_in": "r²SCAN+rVV10", "before_relaxation": {"source": "a measured one from the Crystallography Open Database", "space_group": "P-1", "cell": {"a": 4.491, "b": 12.083, "c": 12.876, "alpha": 62.49, "beta": 81.06, "gamma": 83.49}, "sites": [["C", "2i", 0.0108, 0.2792, 0.1262], ["C", "2i", 0.0559, 0.5633, 0.6042], ["C", "2i", 0.1322, 0.5386, 0.2985], ["C", "2i", 0.1636, 0.8345, 0.8448], ["C", "2i", 0.1849, 0.9945, 0.3436], ["C", "2i", 0.1917, 0.9809, 0.2389], ["C", "2i", 0.2061, 0.615, 0.872], ["C", "2i", 0.2834, 0.2603, 0.476], ["C", "2i", 0.349, 0.9159, 0.4327], ["C", "2i", 0.3823, 0.8799, 0.2345], ["C", "2i", 0.4472, 0.1987, 0.6742], ["C", "2i", 0.4621, 0.1823, 0.5745], ["H", "2i", 0.0074, 0.5943, 0.2393], ["H", "2i", 0.031, 0.047, 0.093], ["H", "2i", 0.065, 0.0589, 0.3512], ["H", "2i", 0.0932, 0.5468, 0.8831], ["H", "2i", 0.1251, 0.3065, 0.0488], ["H", "2i", 0.1345, 0.6115, 0.6358], ["H", "2i", 0.1518, 0.2572, 0.1834], ["H", "2i", 0.2163, 0.5843, 0.3304], ["H", "2i", 0.2257, 0.5261, 0.5728], ["H", "2i", 0.2755, 0.8612, 0.767], ["H", "2i", 0.2923, 0.502, 0.2639], ["H", "2i", 0.3086, 0.8105, 0.9009], ["H", "2i", 0.3225, 0.2626, 0.6808], ["H", "2i", 0.3304, 0.6443, 0.7975], ["H", "2i", 0.3313, 0.5874, 0.9343], ["H", "2i", 0.3358, 0.9274, 0.4999], ["O", "2i", 0.1234, 0.3545, 0.4901], ["O", "2i", 0.2464, 0.9136, 0.0558], ["O", "2i", 0.2822, 0.2422, 0.3908], ["O", "2i", 0.4029, 0.2275, 0.8699], ["N", "2i", 0.0274, 0.06, 0.153], ["N", "2i", 0.4117, 0.8535, 0.1346]]}}, "measured": ["Measured at 100 K: a = 4.491 Å, b = 12.083 Å, c = 12.876 Å, α = 62.49°, β = 81.06° and γ = 83.49° (Acta Crystallographica E, 2008; COD 2218868). The relaxed volume is 5.5% smaller. In the measured cell, the relaxed fractional coordinates put every atom but H within 0.17 Å of its measured place, and every H within 0.33 Å. A measured place of H is often rough, above all where it was found with X-rays, which hardly see H and put it too near the atom that it is bonded to."], "notes_on_the_results": {"notes": ["DFT reaches this structure both by itself and after a learned potential has taken the relaxation's first steps. No distortion of lower symmetry was looked for, except any that an order of spins or orbitals brings, so the crystal may be unstable against one.", "Its volume ends 5% smaller than in the measured structure from which it began. The calculation leaves out thermal and zero-point expansion.", "The strongest bonds, judged by their lengths, form separate C₁₂H₁₆O₄N₂ groups, and the shortest contact between those is H–O at 2.15 Å. Between atoms other than H it is O–O at 2.87 Å.", "No moments survive from a start with parallel spins.", "The band gap is direct, at the zone-boundary point k = (0.5, 0, 0.5). The conduction bands are as low at the zone-boundary point k = (0.5, 0.5, 0.5), to within 0.01 eV. Here k is in the reciprocal axes of the conventional cell.", "In our tests on crystals of molecules, so narrow a gap in r²SCAN+rVV10 was typically 25 to 40% narrower than HSE06's, which may itself be too narrow."]}, "run_times": {"relaxation_and_ground_state": ["The learned potential PET-MAD, first guess at the structure, which DFT may not use (68 atoms): 72 s on 4 vCPUs (AMD EPYC).", "r²SCAN+rVV10 single point, 2 runs (68 atoms, spin-polarised): 13 s (16 k-points) and 25 s (20 k-points) on 16 vCPUs (Intel Xeon).", "r²SCAN+rVV10 relaxation, 4 runs (68 atoms): from 11 s (20 k-points, 2 steps) to 33 s (16 k-points, 14 steps) on 16 vCPUs, summing to 93 s.", "r²SCAN+rVV10 single point with band energies, 2 runs (68 atoms, 20 k-points): 18 s (bands at 45 k-points) and 26 s (bands at 107 k-points) on 16 vCPUs (AMD EPYC).", "Together these used 51 vCPU-minutes."]}}